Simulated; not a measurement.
{"formula": "Zr6P5", "space_group": "C2/m", "property": "plasma frequency and Fermi velocity", "method": {"name": "r²SCAN", "program": "The DFT code and BoltzTraP2 26.3.1", "known_error": "In our tests on 28 metals, its plasma frequencies missed the measured ones by 13% in the median and were mostly too high, most of all in the magnets Fe and FeSn, at 1.7 and 2.6 times the measured."}, "notes": ["BoltzTraP2 interpolated the bands from 1957 irreducible k-points. The sums over the Fermi surface are at 300 K, without spin–orbit coupling. The plasma frequency is Drude's, unscreened. All electrons are taken to have one mean free path λ, which isn't calculated. Correlations that make electrons heavier are left out."], "values": {"plasma_frequency_eV": 2.72, "rms_fermi_velocity_1e5_m_per_s": 3.36, "resistivity_times_mean_free_path_1e-16_ohm_m2": 24.7, "lowest_plasma_frequency_eV": 2.58, "highest_plasma_frequency_eV": 2.79, "resistivity_times_mean_free_path_along_best_axis_1e-16_ohm_m2": 23.4, "resistivity_times_mean_free_path_along_worst_axis_1e-16_ohm_m2": 26.5}, "structure": {"cell": {"a": 6.43, "b": 11.106, "c": 6.436, "beta": 109.34}, "sites": [["Zr", "4i", 0.2372, 0, 0.7615], ["Zr", "8j", 0.2405, 0.1756, 0.2458], ["P", "2a", 0, 0, 0], ["P", "4g", 0, 0.3357, 0], ["P", "4h", 0, 0.1659, 0.5]], "relaxed_in": "r²SCAN", "starting_structure": "a calculated one from the Alexandria database"}, "ground_state": {"method": "r²SCAN", "program": "dft", "energy_above_hull_meV_per_atom": 63, "magnetic_order": "none"}, "notes_on_the_results": {"notes": ["The plasma frequency is 2.79 eV along [101], 2.78 along b and 2.58 along [10−1], with a root mean square of 2.72. On their own k-mesh, these sums have 0.49 states per eV and atom at the Fermi level.", "The resistivity times λ is 23.4 × 10⁻¹⁶ Ω m² at 16° from the normal to the bc plane, 24.3 along b and 26.5 at 16° from c, with a harmonic mean of 24.7."]}, "run_times": {"this_property": ["r²SCAN single point with band energies, 8 runs (11 atoms, 6×6×6 k-mesh): from 9 s (bands at 107 k-points) to 28 s (bands at 979 k-points) on 16 vCPUs (AMD EPYC), summing to 2.3 min.", "BoltzTraP2, band interpolation and Boltzmann transport, 4 runs (11 atoms, 5 bands): from 2 s (107 irreducible k-points) to 14 s (1,957 irreducible k-points) on 4 vCPUs (AMD EPYC), summing to 25 s.", "Together these used 38 vCPU-minutes."]}}